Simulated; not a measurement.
{"formula": "Bi2SeS2", "space_group": "Immm", "property": "Seebeck coefficient against doping and temperature", "of": {"carriers": "electrons"}, "method": {"name": "Boltzmann equation at a constant relaxation time, on HSE06's bands with spin–orbit coupling, as our own script fitted them to its levels and r²SCAN's", "program": "The DFT code and BoltzTraP2 26.3.1", "known_error": "In our tests on 16 doped crystals with gaps under 1 eV in r²SCAN, it missed 66 measured coefficients by 20 μV/K in the median, and nine in ten by under 70."}, "notes": ["BoltzTraP2 interpolated the bands from 522 k-points that symmetry leaves distinct, and misses further points near the edges by about 1 meV.", "Each mass is that of one parabolic band with as many electrons and the same conductivity or Seebeck coefficient. Those are of the electrons alone, and count the undoped crystal's own among them.", "The values without an axis are for grains of all orientations side by side.", "While one sign of carrier conducts, the coefficient depends on how the relaxation time changes with energy, and not on its length. The second set of values has scattering in proportion to the density of states, which in doped crystals missed measurements by more, nearly always falling short, and sometimes had the wrong sign.", "Doping only moves the Fermi level in the static crystal's bands, which is crude at 10²¹ per cm³. Phonon drag and polarons are left out, and whether the crystal can be so doped or so heated isn't calculated.", "The remaining notes are on the crystal's structure and ground state.", "The ground state's two gaps alone don't show whether spin–orbit coupling has inverted the bands.", "Without spin–orbit coupling, the gap in r²SCAN+rVV10 of a compound of Pb, Bi or Po can be far wider than the real one, as it is in PbTe and Bi₂Te₃.", "With spin–orbit coupling a gap in r²SCAN+rVV10 is usually too narrow, unless the bands are inverted, so it needn't be nearer the real one than the gap without."], "caution": "Some of these results are doubtful; see the notes after them.", "structure": {"cell": {"a": 4.083, "b": 5.559, "c": 12.976}, "sites": [["Bi", "4i", 0, 0, 0.1607], ["Se", "2b", 0, 0.5, 0.5], ["S", "4j", 0.5, 0, 0.3082]], "relaxed_in": "r²SCAN+rVV10", "starting_structure": "a calculated one from the Alexandria database"}, "values": {"net_doping_per_cm3": [1e+18, 1e+19, 1e+20, 1e+21], "seebeck_coefficient_microvolt_per_K": {"300 K": [-368, -188, -85, -27], "600 K": [-326, -300, -145, -52], "900 K": [-93, -264, -192, -74]}, "seebeck_coefficient_with_scattering_by_density_of_states_microvolt_per_K": {"300 K": [-298, -119, -31, 0], "600 K": [-288, -209, -75, -4], "900 K": [-140, -213, -114, -13]}, "seebeck_coefficient_by_axis_microvolt_per_K": {"a": {"300 K": [-397, -222, -113, -19], "600 K": [-439, -346, -169, -39], "900 K": [-252, -338, -207, -58]}, "b": {"300 K": [-356, -172, -58, -37], "600 K": [-255, -268, -119, -69], "900 K": [19, -198, -176, -94]}, "c": {"300 K": [-388, -210, -102, -19], "600 K": [-416, -330, -160, -38], "900 K": [-247, -328, -202, -59]}}, "conductivity_over_relaxation_time_1e18_per_ohm_m_s": {"300 K": [0.15, 1.4, 11, 77], "600 K": [0.17, 1.2, 11, 76], "900 K": [0.89, 1.4, 9.9, 73]}, "conductivity_over_relaxation_time_by_axis_1e18_per_ohm_m_s": {"a": {"300 K": [0.085, 0.85, 11, 85], "600 K": [0.13, 1.0, 11, 83], "900 K": [0.7, 1.3, 11, 78]}, "b": {"300 K": [0.3, 2.8, 16, 100], "600 K": [0.31, 2.0, 14, 100], "900 K": [1.6, 2.2, 13, 99]}, "c": {"300 K": [0.061, 0.6, 6.5, 47], "600 K": [0.082, 0.63, 6.4, 46], "900 K": [0.42, 0.77, 6.1, 43]}}, "undoped_seebeck_coefficient_microvolt_per_K": {"300 K": 37, "600 K": -21, "900 K": -57}, "undoped_seebeck_coefficient_with_scattering_by_density_of_states_microvolt_per_K": {"300 K": -29, "600 K": -91, "900 K": -120}, "undoped_seebeck_coefficient_by_axis_microvolt_per_K": {"a": {"300 K": -174, "600 K": -234, "900 K": -226}, "b": {"300 K": 109, "600 K": 81, "900 K": 56}, "c": {"300 K": -146, "600 K": -200, "900 K": -222}}, "undoped_conductivity_over_relaxation_time_1e18_per_ohm_m_s": {"300 K": 0.00077, "600 K": 0.12, "900 K": 0.87}, "undoped_conductivity_over_relaxation_time_by_axis_1e18_per_ohm_m_s": {"a": {"300 K": 0.00035, "600 K": 0.072, "900 K": 0.66}, "b": {"300 K": 0.0017, "600 K": 0.23, "900 K": 1.6}, "c": {"300 K": 0.00026, "600 K": 0.047, "900 K": 0.39}}, "undoped_carriers_of_each_sign_per_cm3": {"300 K": 2400000000000000.0, "600 K": 5.1e+17, "900 K": 4.8e+18}, "fermi_level_above_the_conduction_band_bottom_eV": {"300 K": [-0.04, 0.03, 0.15, 0.49], "600 K": [-0.15, -0.03, 0.13, 0.48], "900 K": [-0.17, -0.1, 0.09, 0.46]}, "conductivity_mass_in_electron_masses": {"300 K": [0.19, 0.2, 0.25, 0.36], "600 K": [0.23, 0.23, 0.27, 0.37], "900 K": [0.26, 0.26, 0.29, 0.38]}, "seebeck_mass_in_electron_masses": {"300 K": [0.38, 0.4, 0.64, 0.9], "600 K": [0.5, 0.52, 0.63, 0.88], "900 K": [0.59, 0.6, 0.65, 0.85]}, "highest_power_factor_over_relaxation_time_1e10_W_per_m_K2_s": {"300 K": 8.0, "600 K": 23, "900 K": 42}, "doping_at_that_power_factor_per_cm3": {"300 K": 1e+20, "600 K": 1e+20, "900 K": 3e+20}, "seebeck_coefficient_at_that_power_factor_microvolt_per_K": {"300 K": -85, "600 K": -127, "900 K": -120}, "with_a_coefficient_of_at_least_100_microvolt_per_K": {"highest_power_factor_over_relaxation_time_1e10_W_per_m_K2_s": {"300 K": 7.4}, "doping_at_that_power_factor_per_cm3": {"300 K": 6e+19}, "seebeck_coefficient_at_that_power_factor_microvolt_per_K": {"300 K": -100}}, "gap_of_these_bands_eV": 0.41}, "ground_state": {"method": "r²SCAN+rVV10", "program": "dft", "energy_above_hull_meV_per_atom": 81, "magnetic_order": "none"}, "notes_on_the_results": {"notes": ["The bands are r²SCAN's, corrected by a fit to HSE06's own levels at 60 k-points. Near the edges the fit misses a point that is left out of it by about 2 meV, on average.", "The bands have a gap of 0.41 eV, against a gap of 0.32 eV in r²SCAN with spin–orbit coupling.", "Within 0.3 eV of their bottom, the conduction bands have minima at a point near k = (0, 0.41, 0.99) (2 valleys) and at the zone-boundary point k = (0, 0, 1) (one valley, 0.12 eV higher). Here k is in the reciprocal axes of the conventional cell. Valleys with a barrier of under 15 meV between them count as one.", "The undoped crystal's own electrons and holes change the coefficient by 10 μV/K or more up to 10¹⁸ per cm³ at 600 K and up to 10¹⁹ at 900 K, and the second set's often at heavier doping and lower temperature too. Those values hang on the gap, and on giving electrons and holes the same relaxation time.", "The undoped values hang on the gap, and the coefficient above all on the assumption that electrons and holes have the same relaxation time. At 300 K the two sets disagree even in its sign, so the bands alone don't settle it. At 300 K they hold only for a perfect crystal, since a real one's defects can outnumber so few carriers.", "The highest power factor is sought among the dopings of 10¹⁷ to 10²¹ per cm³ that give the coefficient the carriers' own sign, and leave the Fermi level within 0.5 eV of the gap. At 300 K its coefficient is under 100 μV/K in size, so the carriers' own conduction of heat would leave a poor thermoelectric.", "The remaining notes are on the crystal's structure and ground state.", "Another structure of this formula, one built by analogy with a form of Bi₂Te₂Se, in space group R-3m, lies 39 meV per atom below the crystal."]}, "run_times": {"this_property": ["r²SCAN single point, 2 runs (5 atoms): 6 s (64 k-points) and 9 s (243 k-points) on 4 vCPUs (AMD EPYC).", "r²SCAN single point with band energies, 5 runs (5 atoms, 64 k-points): from 6 s (bands at 17 k-points) to 9 s (bands at 98 k-points) on 4 vCPUs (AMD EPYC), summing to 36 s.", "r²SCAN+SOC single point with band energies, 5 runs (5 atoms, 64 k-points): from 9 s (bands at 50 k-points) to 17 s (bands at 163 k-points) on 16 vCPUs (AMD EPYC), summing to 66 s.", "r²SCAN+SOC single point with band energies, 2 runs (5 atoms, 64 k-points): 9 s (bands at 17 k-points) and 11 s (bands at 15 k-points) on 4 vCPUs.", "Gaussian-process model of a hybrid's correction to the bands, 3 runs: 1 to 2 s each on 4 vCPUs (Intel Xeon), summing to 5 s.", "HSE06+SOC single point with band energies, 2 runs (5 atoms, 48 k-points, light settings): 43 s (bands at 20 k-points) and 65 s (bands at 25 k-points) on 16 vCPUs (AMD EPYC).", "BoltzTraP2, band interpolation and Boltzmann transport (5 atoms, 5 bands, 522 irreducible k-points): 16 s on 4 vCPUs (Intel Xeon).", "BoltzTraP2, band interpolation and search for valleys (5 atoms, 5 bands, 522 irreducible k-points): 13 s on 4 vCPUs (Intel Xeon).", "Together these used 53 vCPU-minutes."]}}